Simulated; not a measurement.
{"formula": "BaPdPu2S4", "space_group": "Cmcm", "property": "electric field gradients and quadrupole couplings", "method": {"name": "r²SCAN", "program": "dft", "known_error": "In our tests on 74 crystals, none a known magnet or with a U, 83 quadrupole couplings lay typically 10% from the measured ones, but small ones can be far off, and in four salts with nearly degenerate d orbitals Fe's Mössbauer splittings were mostly 1.6 to 3 times too large."}, "notes": ["The gradients are for atoms at rest. Vzz is the tensor's principal value of largest size. A coupling is the size of eQVzz/h, for the isotope's tabulated quadrupole moment Q (Stone, IAEA, INDC(NDS)-0833, 2021). A site's number counts its element's sites in the structure's order.", "Spin–orbit coupling is left out, which can move the gradients at and beside Pu. In our tests it moved some heavy elements' by next to nothing, and Bi's in Bi₂Se₃ by over half.", "The remaining notes are on the crystal's structure and ground state.", "A partly filled 5f shell has several states in r²SCAN, and a calculation can end in one that is up to 0.1 eV per atom above the lowest, with another gap and another ranking of the magnetic orders.", "r²SCAN puts the filled 5f levels of plutonium too high and the empty ones too low, so the real gap may be much wider than r²SCAN's. Spin–orbit coupling, which is left out, splits the 5f bands of plutonium, and may change the band gap markedly.", "r²SCAN can choose the wrong magnetic order, or give one to a crystal that really has none."], "caution": "Some of these results are doubtful; see the notes after them.", "values": {"sites": {"Ba": {"Vzz_1e21_V_per_m2": 5.91, "asymmetry": 0.4, "isotope": "137Ba", "quadrupole_coupling_size_MHz": 33.7, "highest_NQR_line_MHz": 17.3}, "Pd": {"Vzz_1e21_V_per_m2": null}, "Pu": {"Vzz_1e21_V_per_m2": null}, "S1": {"Vzz_1e21_V_per_m2": -0.91, "asymmetry": 0.32, "Vzz_axis": "at 47° to its shortest bond (to Pu)", "isotope": "33S", "quadrupole_coupling_size_MHz": 1.53, "highest_NQR_line_MHz": 0.777}, "S2": {"Vzz_1e21_V_per_m2": 4.15, "asymmetry": 0.94, "Vzz_axis": "along a", "isotope": "33S", "quadrupole_coupling_size_MHz": 6.96, "highest_NQR_line_MHz": 3.96}, "S3": {"Vzz_1e21_V_per_m2": 3.55, "asymmetry": 0.11, "Vzz_axis": "towards a neighbouring Pd", "isotope": "33S", "quadrupole_coupling_size_MHz": 5.95, "highest_NQR_line_MHz": 2.98}}}, "structure": {"cell": {"a": 4.103, "b": 13.607, "c": 13.874}, "sites": [["Ba", "4c", 0, 0.1134, 0.25], ["Pd", "4c", 0, 0.8431, 0.25], ["Pu", "8f", 0, 0.3676, 0.0657], ["S", "4a", 0, 0, 0], ["S", "4c", 0, 0.4455, 0.25], ["S", "8f", 0, 0.2672, 0.6098]], "relaxed_in": "r²SCAN", "starting_structure": "a calculated one from the Alexandria database"}, "ground_state": {"method": "r²SCAN", "program": "dft", "energy_above_hull_meV_per_atom": null, "magnetic_order": "ferromagnetic"}, "notes_on_the_results": {"notes": ["In 10²¹ V/m², Vzz comes out as +3.18 (asymmetry 0.37) at Pd. That isn't given as a value, since it's what is left of large parts that cancel, on which our codes have disagreed.", "In 10²¹ V/m², Vzz comes out as +14.4 (asymmetry 0.93) at Pu. That isn't given as a value, since the f shell may be partly filled, and this calculation can't be relied on for which of its orbitals are filled.", "By Löwdin's projections, S1's p orbital along the axis of Vzz holds 1.54 electrons, and the two across it 1.55 each on average; S2's p orbital along the axis of Vzz holds 1.50 electrons, and the two across it 1.55 each on average; S3's p orbital along the axis of Vzz holds 1.50 electrons, and the two across it 1.55 each on average. These counts move charge from anions to cations, so they compare only between sites with like neighbours, and to about 0.03 electron. In our tests an imbalance of under 0.2 electron followed the gradient poorly.", "The gradients are those of the magnetic state, whose order, uneven filling of the orbitals or slight distortion can give a site a gradient or an asymmetry that the structure's symmetry forbids. Where it makes a site's atoms differ, the largest is given. Vzz runs from +3.35 to +3.55 at S3 and from +4.1 to +14.4 at Pu. An NQR line leaves out the hyperfine field of that order, which would split it.", "Where the asymmetry is near 1, Vzz's sign and axis say little.", "The remaining notes are on the crystal's structure and ground state.", "The ground state's moments on plutonium are the spins alone, without the orbital moments that spin–orbit coupling brings. The real moments on plutonium, and their order, may be quite different, or they may vanish.", "An order of the f orbitals shifts atoms by up to 0.07 Å, which is averaged out in the structure that is given.", "The f electrons can settle in several states here, and a plain start needn't reach the lowest. So after a first relaxation and search of the magnetic orders, the DFT code searched for it, on coarse settings and with no symmetry imposed. The r²SCAN structure and order were then found again, starting from that search's orbitals, which may have less symmetry than the structure that is given. A lower state may still exist, as in a larger cell. The crystal isn't compared with competing phases, since their orbitals weren't searched in that way. The ground state wasn't run with spin–orbit coupling, since such a run can't be started from chosen orbitals here."]}, "run_times": {"this_property": ["r²SCAN single point with electric field gradients (16 atoms, 96 k-points, spin-polarised): 7.4 min on 4 vCPUs (Intel Xeon).", "r²SCAN single point (16 atoms, 96 k-points, spin-polarised): 8.9 min on 4 vCPUs (Intel Xeon).", "Together these used 65 vCPU-minutes."]}}